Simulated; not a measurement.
{"formula": "La2Ir3PdGe4", "space_group": "P-4m2", "property": "relaxed structure and formation energy", "method": {"name": "r²SCAN", "program": "dft", "known_error": "On alloys and other crystals with few anions or none in our tests, it missed measured formation enthalpies by 0.05 eV per atom and volumes by 1.5% on average. Its competing phases and elements may have used any of our builds. Put on one zero, their energies agreed within 0.13 meV per atom in nine of ten, but about one magnetic run in fifty ended in another state."}, "notes": ["A learned potential took the relaxation's first steps, and DFT finished it. No distortion of lower symmetry was looked for, except any that an order of spins or orbitals brings, so the crystal may be unstable against one.", "The values with spin–orbit coupling rest on a further run, with no atom moved. All the others leave it out.", "The hull is built from a list of measured and predicted phases of these elements, in the same method. Most of those were relaxed by a learned potential and then loosely by DFT, which in a few left the potential's cell as it was.", "In our tests the cohesive energies of 22 transition metals missed by 0.4 eV per atom on average, and a compound carries its elements' errors in proportion.", "The states at the Fermi level are averaged over about 0.1 eV.", "A label such as Ir1 counts that element's sites, in the structure's order.", "The formation energy is relative to double hcp La, fcc Ir, fcc Pd (ferromagnetic in r²SCAN, unlike the real metal; the moments lower that metal by about 10 meV per Pd atom) and diamond Ge.", "Our list of phases has no other structure of this formula, so none was compared."], "structure": {"cell": {"a": 4.335, "c": 10.079}, "sites": [["La", "2g", 0, 0.5, 0.2584], ["Ir", "1a", 0, 0, 0], ["Ir", "2g", 0, 0.5, 0.6252], ["Pd", "1b", 0.5, 0.5, 0], ["Ge", "1c", 0.5, 0.5, 0.5], ["Ge", "1d", 0, 0, 0.5], ["Ge", "2g", 0, 0.5, 0.8689]], "relaxed_in": "r²SCAN", "before_relaxation": {"source": "a calculated one from the Alexandria database", "space_group": "P-4m2", "cell": {"a": 4.35, "c": 10.186}, "sites": [["La", "2g", 0, 0.5, 0.2591], ["Ir", "1a", 0, 0, 0], ["Ir", "2g", 0, 0.5, 0.6254], ["Pd", "1b", 0.5, 0.5, 0], ["Ge", "1c", 0.5, 0.5, 0.5], ["Ge", "1d", 0, 0, 0.5], ["Ge", "2g", 0, 0.5, 0.8677]]}}, "values": {"formation_energy_eV_per_atom": -0.86, "energy_above_hull_meV_per_atom": 19, "cohesive_energy_eV_per_atom": 5.75, "band_gap_eV": 0.0, "states_at_fermi_level_per_eV_per_atom": 0.61, "unenhanced_sommerfeld_coefficient_mJ_per_K2_per_mol_of_atoms": 1.43, "density_g_per_cm3": 10.97, "volume_Å3_per_atom": 18.94, "magnetic_order": "none", "formation_energy_with_spin_orbit_eV_per_atom": -0.854, "band_gap_with_spin_orbit_eV": 0.0, "states_at_fermi_level_with_spin_orbit_per_eV_per_atom": 0.61, "dimensions_of_bonding": 3, "is_polar": false, "nearest_neighbours_Å": {"Ir–Ge": 2.46, "Pd–Ge": 2.54, "La–Ge": 3.26}, "neighbours": {"La": "8 Ge (4 at 3.26 and 4 at 3.32 Å), 6 Ir (4 at 3.28 and 2 at 3.39 Å) and 2 Pd at 3.39 Å [1 more Ge at 3.93 Å]", "Ir1": "4 Ge at 2.54 Å, 4 Pd at 3.07 Å and 4 La at 3.39 Å", "Ir2": "5 Ge (1 at 2.46 and 4 at 2.51 Å) and 4 La at 3.28 Å", "Pd": "4 Ge at 2.54 Å, 4 Ir at 3.07 Å and 4 La at 3.39 Å", "Ge1 and Ge2": "4 Ir at 2.51 Å, 4 Ge at 3.07 Å and 4 La at 3.26 Å", "Ge3": "3 Ir (1 at 2.46 and 2 at 2.54 Å), 2 Pd at 2.54 Å and 4 La at 3.32 Å [1 more La at 3.93 Å]"}, "shortest_distances_of_other_pairs_Å": {"Ir–Ir": 3.97}, "lowest_mixture_of_other_formulas": [{"formula": "LaIr2Ge2", "space_group": "P4/nmm", "share_of_atoms": 0.5, "formation_energy_eV_per_atom": -0.869, "structure_is_from": "the Materials Project"}, {"formula": "LaIrPdGe2", "space_group": "P4/nmm", "share_of_atoms": 0.5, "formation_energy_eV_per_atom": -0.89, "structure_is_from": "OQMD"}], "energy_above_that_mixture_meV_per_atom": 19}, "notes_on_the_results": {"notes": ["No lower state came from starting with parallel or opposed spins. The first, coarse run had moments, which died in the relaxation."]}, "run_times": {"relaxation_and_ground_state": ["The learned potential PET-MAD, first guess at the structure, which DFT may not use (10 atoms): 18 s on 4 vCPUs (AMD EPYC).", "r²SCAN single point, 9 runs (10 atoms): from 15 s (192 k-points, light settings) to 37 s (192 k-points, spin-polarised, light settings) on 4 vCPUs (AMD EPYC), summing to 3.5 min.", "r²SCAN single point, 3 runs (20 atoms, spin-polarised, light settings): from 21 s (100 k-points) to 30 s (128 k-points) on 16 vCPUs (AMD EPYC), summing to 73 s.", "r²SCAN relaxation, 3 runs (10 atoms): from 17 s (486 k-points, 5 steps) to 22 s (196 k-points, spin-polarised, 4 steps) on 16 vCPUs (AMD EPYC), summing to 59 s.", "r²SCAN single point with band energies (10 atoms, 256 k-points, bands at 126 k-points): 16 s on 16 vCPUs (AMD EPYC).", "r²SCAN single point with density of states (10 atoms, 147 k-points, 1,176-point k-mesh for the density of states): 33 s on 4 vCPUs (AMD EPYC).", "r²SCAN+SOC single point with density of states (10 atoms, 147 k-points, 1,176-point k-mesh for the density of states): 36 s on 16 vCPUs (AMD EPYC).", "Together these used 67 vCPU-minutes."]}}